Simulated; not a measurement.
{"formula": "C13H11N3O3S", "space_group": "C2", "property": "relaxed structure and formation energy", "method": {"name": "r²SCAN+rVV10", "program": "dft", "known_error": "On molecular and organic crystals with hydrogen in our tests, none with a Hubbard U, it put 14 formation energies 0.1 eV per atom below their measured enthalpies, and made volumes 5% too small, on average. Its competing phases and elements may have used any of our builds. Put on one zero, their energies agreed within 0.13 meV per atom in nine of ten, but about one magnetic run in fifty ended in another state."}, "notes": ["The hull is built from a list of measured and predicted phases of these elements, in the same method. Most of those were relaxed by a learned potential and then loosely by DFT, which in a few left the potential's cell as it was.", "The formation energy leaves out zero-point energy, which matters with so much hydrogen.", "The cohesive energy is relative to free atoms, and not to free molecules.", "An organic compound can lie far above the hull and still keep, since its bonds change only over high barriers.", "The groups are judged by their atoms' distances, and leave out bonds to metals.", "A label such as C1 counts that element's sites, in the structure's order.", "The formation energy is relative to graphite, H₂ molecules, O₂ molecules, N₂ molecules and orthorhombic S₈.", "Our list of phases has no other structure of this formula, so none was compared."], "caution": "Some of these results are doubtful; see the notes after them.", "structure": {"cell": {"a": 11.273, "b": 6.94, "c": 15.697, "beta": 100.71}, "sites": [["C", "4c", 0.0081, 0, 0.2467], ["C", "4c", 0.0358, 0.818, 0.7212], ["C", "4c", 0.085, 0.0071, 0.3971], ["C", "4c", 0.1018, 0.6943, 0.7779], ["C", "4c", 0.1176, 0.4632, 0.1085], ["C", "4c", 0.144, 0.4237, 0.6825], ["C", "4c", 0.1549, 0.5121, 0.7646], ["C", "4c", 0.1631, 1.0034, 0.0213], ["C", "4c", 0.1789, 0.2673, 0.412], ["C", "4c", 0.2004, 0.2514, 0.6731], ["C", "4c", 0.223, 0.418, 0.8379], ["C", "4c", 0.2205, 0.7405, 0.1727], ["C", "4c", 0.231, 0.6604, 0.2548], ["H", "4c", 0.0441, 0.4599, 0.145], ["H", "4c", 0.0861, 0.4137, 0.0426], ["H", "4c", 0.0906, 0.4899, 0.6257], ["H", "4c", 0.1157, 0.745, 0.8445], ["H", "4c", 0.0872, 0.0149, 0.055], ["H", "4c", 0.154, 0.8742, 0.9813], ["H", "4c", 0.1689, 0.1297, 0.9814], ["H", "4c", 0.1903, 0.3696, 0.1407], ["H", "4c", 0.1911, 0.1853, 0.6096], ["H", "4c", 0.1878, 0.5243, 0.2631], ["H", "4c", 0.2325, 0.3866, 0.4425], ["O", "4c", 0.009, 0.0625, 0.8265], ["O", "4c", 0.1604, 0.6546, 0.1001], ["O", "4c", 0.2249, 0.4993, 0.9163], ["N", "4c", 0.0767, 0.0931, 0.3188], ["N", "4c", 0.1371, 0.263, 0.3277], ["N", "4c", 0.1495, 0.1121, 0.4584], ["S", "4c", 0.0095, 0.7902, 0.3924]], "relaxed_in": "r²SCAN+rVV10", "before_relaxation": {"source": "a measured one from the Crystallography Open Database", "space_group": "C2", "cell": {"a": 11.59, "b": 7.057, "c": 16.452, "beta": 107.44}, "sites": [["C", "4c", 0.013, 0, 0.2456], ["C", "4c", 0.0302, 0.8268, 0.7208], ["C", "4c", 0.0877, 0.0392, 0.3947], ["C", "4c", 0.0954, 0.6969, 0.775], ["C", "4c", 0.1217, 0.4698, 0.1155], ["C", "4c", 0.1392, 0.4511, 0.6782], ["C", "4c", 0.1475, 0.5203, 0.7598], ["C", "4c", 0.1702, 0.9947, 0.0277], ["C", "4c", 0.179, 0.293, 0.4074], ["C", "4c", 0.1919, 0.2817, 0.668], ["C", "4c", 0.2112, 0.412, 0.8304], ["C", "4c", 0.2357, 0.7394, 0.1799], ["C", "4c", 0.2445, 0.678, 0.2617], ["H", "4c", 0.0571, 0.4935, 0.1394], ["H", "4c", 0.0895, 0.4137, 0.0601], ["H", "4c", 0.0975, 0.5207, 0.6304], ["H", "4c", 0.1093, 0.7261, 0.8323], ["H", "4c", 0.1111, 0.0295, 0.0553], ["H", "4c", 0.148, 0.8758, 0.9989], ["H", "4c", 0.1738, 0.0905, 0.9871], ["H", "4c", 0.1791, 0.3848, 0.1518], ["H", "4c", 0.1847, 0.2369, 0.6135], ["H", "4c", 0.207, 0.5656, 0.2692], ["H", "4c", 0.2245, 0.3972, 0.4331], ["O", "4c", 0.0004, 0.0444, 0.8264], ["O", "4c", 0.1797, 0.6426, 0.1082], ["O", "4c", 0.2128, 0.4768, 0.9093], ["N", "4c", 0.078, 0.1082, 0.3167], ["N", "4c", 0.1377, 0.2759, 0.3239], ["N", "4c", 0.1513, 0.1483, 0.4545], ["S", "4c", 0.0145, 0.8229, 0.3921]]}}, "values": {"formation_energy_eV_per_atom": -0.109, "energy_above_hull_meV_per_atom": 310, "cohesive_energy_eV_per_atom": 5.01, "band_gap_eV": 1.8, "gap_is_direct": true, "least_direct_gap_eV": 1.8, "density_g_per_cm3": 1.59, "volume_Å3_per_atom": 9.73, "magnetic_order": "none", "covalent_groups_of_non_metals_per_formula_unit": {"C13H11N3O3S": 1}, "dimensions_of_bonding": 0, "is_polar": true, "nearest_neighbours_Å": {"C–H": 1.08, "C–O": 1.21, "C–N": 1.31, "C–C": 1.35, "C–S": 1.72}, "neighbours": {"C1": "1 O at 1.21 Å, 1 N at 1.40 Å and 1 C at 1.48 Å", "C2": "2 C at 1.35 and 1.48 Å (120° apart) and 1 S at 1.77 Å", "C3": "2 N at 1.31 and 1.35 Å (111° apart) and 1 S at 1.72 Å", "C4, C6, C10 and C13": "1 H at 1.08 to 1.09 Å and 2 C at 1.35 to 1.43 Å (C–C–C 120 to 131°)", "C5 and C8": "3 H at 1.09 Å and 1 O at 1.43 to 1.45 Å", "C7": "3 C (1 at 1.41, 1 at 1.42 and 1 at 1.43 Å)", "C9": "1 H at 1.08 Å and 2 N at 1.32 and 1.37 Å (N–C–N 116°)", "C11 and C12": "1 O at 1.35 Å and 2 C at 1.39 to 1.42 Å", "H1, H2, H3, H4, H5, H6, H7, H8, H9, H10 and H11": "1 C at 1.08 to 1.09 Å", "O1": "1 C at 1.21 Å", "O2 and O3": "2 C at 1.35 to 1.45 Å (117 to 119° apart)", "N1": "2 C at 1.35 and 1.40 Å and 1 N at 1.36 Å", "N2": "1 C at 1.32 Å and 1 N at 1.36 Å (C–N–N 102°)", "N3": "2 C at 1.31 and 1.37 Å (102° apart)", "S": "2 C at 1.72 and 1.77 Å (90° apart)"}, "lowest_mixture_of_other_formulas": [{"formula": "C", "share_of_atoms": 0.403}, {"formula": "(NH4)2SO4", "space_group": "Pna2_1", "share_of_atoms": 0.242, "formation_energy_eV_per_atom": -0.92, "structure_is_from": "the Materials Project"}, {"formula": "(NH4)2S", "space_group": "Fm-3m", "share_of_atoms": 0.177, "formation_energy_eV_per_atom": -0.377, "structure_is_from": "OQMD"}, {"formula": "NH4CH2O2N", "space_group": "Ibam", "share_of_atoms": 0.177, "formation_energy_eV_per_atom": -0.731, "structure_is_from": "the Materials Project"}], "energy_above_that_mixture_meV_per_atom": 310}, "measured": ["Measured at an unlisted temperature: a = 11.590 Å, b = 7.057 Å, c = 16.452 Å and β = 107.44° (Guo et al., Acta Crystallographica E, 2012; COD 2236207). The relaxed volume is 6.0% smaller. In the measured cell, the relaxed fractional coordinates put every atom but H within 0.28 Å of its measured place, and every H within 0.36 Å. A measured place of H is often rough, above all where it was found with X-rays, which hardly see H and put it too near the atom that it is bonded to."], "notes_on_the_results": {"notes": ["DFT reaches this structure both by itself and after a learned potential has taken the relaxation's first steps. No distortion of lower symmetry was looked for, except any that an order of spins or orbitals brings, so the crystal may be unstable against one.", "Its volume ends 6% smaller than in the measured structure from which it began. The calculation leaves out thermal and zero-point expansion.", "The strongest bonds, judged by their lengths, form separate C₁₃H₁₁O₃N₃S groups, and the shortest contact between those is H–H at 2.14 Å. Between atoms other than H it is C–O at 3.18 Å.", "No moments survive from a start with parallel spins.", "The band gap is direct, at Γ. The valence bands are as high at the zone-boundary point k = (0, 0, 0.5), to within 0.01 eV. Here k is in the reciprocal axes of the conventional cell.", "In our tests on crystals of molecules, so narrow a gap in r²SCAN+rVV10 was typically 25 to 40% narrower than HSE06's, which may itself be too narrow."]}, "run_times": {"relaxation_and_ground_state": ["The learned potential PET-MAD, first guess at the structure, which DFT may not use (62 atoms): 53 s on 4 vCPUs (AMD EPYC).", "r²SCAN+rVV10 single point, 2 runs (62 atoms, 15 k-points, spin-polarised): 18 to 21 s each on 16 vCPUs (AMD EPYC).", "r²SCAN+rVV10 relaxation, 5 runs (62 atoms): from 13 s (15 k-points, 2 steps) to 61 s (15 k-points, 16 steps) on 16 vCPUs (AMD EPYC), summing to 2.6 min.", "r²SCAN+rVV10 single point with band energies, 3 runs (62 atoms, 16 k-points): from 17 s (bands at 15 k-points) to 39 s (bands at 51 k-points) on 16 vCPUs (AMD EPYC), summing to 76 s.", "Together these used 76 vCPU-minutes."]}}